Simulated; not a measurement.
{"formula": "GaAl3Sb4", "space_group": "P-43m", "property": "point defect", "of": {"defect": "Si on Ga's site"}, "method": {"name": "r²SCAN+rVV10 supercell at one k-point, searched from several starting structures in PBEsol, corrected for its size, and set against HSE06's band edges", "program": "VASP 6.6.1, with our DFT code for the band edges and the permittivity, and pydefect 0.10.1 for the correction", "known_error": "Twenty donors' levels were 0.15 eV from measured ones on average, but the seven deeper than 0.1 eV were 0.4 off and the worst 1.4; formation energies were 0.5 eV off for Schottky and Frenkel pairs, nearly all in halides, and a like calculation of neutral oxygen vacancies was 0.8 eV off."}, "notes": ["Charges from +1 to −1 were calculated, in a supercell of 48 atoms whose images lie 10.6 Å apart. There, at one mean-value k-point, away from Γ, VASP relaxed nine defect structures with PBEsol, and then, with r²SCAN+rVV10, the best at each charge that the defect held. A relaxation stops, often at its first step in the second functional, once it is predicted to gain under 4 meV more in the first or 8 meV in the second, and that gain is counted. One that runs out of steps may have up to 50 meV left. The size correction (after Kumagai and Oba) uses a static permittivity of 12.5.", "A DX centre isn't ruled out, since the search has missed that deep state of charge −1 in other such donors. Only the nearest neighbours are listed, so longer bonds may be left out.", "The remaining notes are on the crystal's structure and ground state.", "Without spin–orbit coupling, a narrow gap in r²SCAN+rVV10 of a compound of Sb, Te, Hg or Tl can be too wide as well as too narrow.", "With spin–orbit coupling a gap in r²SCAN+rVV10 is usually too narrow, so it needn't be nearer the real one than the gap without."], "structure": {"cell": {"a": 6.146}, "sites": [["Ga", "1a", 0, 0, 0], ["Al", "3c", 0, 0.5, 0.5], ["Sb", "4e", 0.2494, 0.2494, 0.2494]], "relaxed_in": "r²SCAN+rVV10", "starting_structure": "an ordered model of a disordered alloy, made by putting other elements into a structure from the Materials Project or the Crystallography Open Database and relaxing it with the learned potential PET-OMat"}, "values": {"host_band_gap_eV": 1.12, "stable_charges": [1, 0], "transition_levels": [{"charges": "+1/0", "above_valence_band_eV": 1.11, "below_conduction_band_eV": 0.01, "kind": "shallow donor"}], "formation_energy_with_fermi_level_at_valence_band_top_eV": {"+1": 0.13, "0": 1.24, "-1": 2.93}, "formation_energy_with_fermi_level_in_mid_gap_eV": 0.69, "growth_for_these_energies": {"favours_the_defect": "most", "chemical_potentials_from_elements_at_0_K_eV": {"Si": 0.0, "Ga": -0.41}, "in_equilibrium_with": ["elemental Sb", "elemental Si", "solid AlSb from the Materials Project"]}}, "ground_state": {"method": "r²SCAN+rVV10", "program": "our DFT code", "energy_above_hull_meV_per_atom": 2, "magnetic_order": "none"}, "notes_on_the_results": {"notes": ["Aligned by the mean electrostatic potential, HSE06's valence-band top lies 0.19 eV below r²SCAN+rVV10's, and its conduction-band bottom 0.18 eV above r²SCAN+rVV10's, whose gap is 0.75 eV with the supercell's settings. These values leave out spin–orbit coupling, which narrows the ground state's gap by 0.21 eV. Unless it is said below, a deep level stays put while those edges move, so its depth changes by that edge's shift.", "The level (+1/0) is shallow: no deeper state of its electron was found by a search that began in PBEsol, and a hydrogen-like model with a calculated band mass of 0.14 free-electron masses binds it by roughly 0.012 eV. No negative state was found to be stable in the gap (though the crossing (+1/−1) lies only 0.28 eV inside the conduction band).", "At a charge of +1, it has 4 Sb at 2.62 Å, where Ga had 4 Sb at 2.65 Å.", "At a charge of −1 it or the atoms near it can rearrange, but the best such structure that was found misses being stable by 0.57 eV where it comes nearest: it has 3 Sb at 2.64 Å and 3 Al at 3.08 to 3.11 Å, where Ga had 4 Sb at 2.65 Å, and lies 1.7 Å off the site.", "These energies put the crystal 2 meV per atom above its competing phases of other formulas, which is within the functional's error, so it is taken as level with them, which narrows the chemical potentials' range or fixes them."]}, "run_times": {"this_property": ["Our DFT code, r²SCAN single point, 2 runs (8 atoms): 5 s (54 k-points) and 8 s (256 k-points) on 4 vCPUs (AMD EPYC).", "Our DFT code, r²SCAN single point with band energies, 3 runs (8 atoms, 5×5×5 k-mesh): from 6 s (bands at 4 k-points) to 11 s (bands at 36 k-points) on 4 vCPUs (AMD EPYC), summing to 23 s.", "Our DFT code, HSE06 single point (8 atoms, 54 k-points): 17 s on 16 vCPUs (AMD EPYC).", "Our DFT code, r²SCAN DFPT Γ-point phonons, permittivity and Born charges with their ground state (8 atoms, 5×5×5 k-mesh, 7×7×7 k-mesh for the density and further k-points of its own for the field's response): 27 s on 16 vCPUs (AMD EPYC).", "pydefect, finite-size charge corrections, 8 runs: 2 to 3 s each on 4 vCPUs (AMD EPYC), summing to 22 s.", "Its runs, timed or not, include those on the perfect crystal, and any on an element, but not those behind its hull of competing phases."]}}